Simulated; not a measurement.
{"formula": "CuP2", "space_group": "P2_1/c", "property": "relaxed structure and ground state", "method": {"name": "OFR2", "program": "VASP 6.6.1", "in_general": "The crystal is relaxed with density functional theory in VASP, a plane-wave PAW code, using OFR2, a meta-GGA functional that takes the density's Laplacian in place of the orbitals' kinetic energy, with spin. DFT starts from a learned potential's guess (PET-MAD or PET-OMat) where that lies near the starting structure, and from the starting structure too where the guess goes far. A few collinear magnetic orders are tried wherever a moment survives, and the relaxation keeps the starting symmetry unless such an order lowers it. All this is at 0 K, for perfectly ordered crystals, without zero-point energy, spin–orbit coupling, a Hubbard U or long-range dispersion forces. VASP gives the energies, forces and stresses, and our own optimiser moves the atoms and the cell, with the stress corrected for the finite cutoff. In our tests 14 of 17 magnets with up to four atoms gave a result, for 4 to 38 core-hours each, and most larger ones hadn't after three hours on 16 CPUs. Its stress missed its energy's slope by enough to move the volumes of elemental H, Mn and Fe by 4 to 5%, and its forces on Zr were noisy by up to 0.08 eV/Å. Two elements that it doesn't take here converged in it to energies that seem too low by over 0.1 eV per atom, and a compound could do the same.", "caveats": ["In our tests this functional took one or more elements, which it isn't run on, to energies that seem too low by over 0.1 eV per atom. A compound could do the same."]}, "structure": {"cell": {"a": 5.755, "b": 4.788, "c": 7.477, "beta": 112.58}, "sites": [["Cu", "4e", 0.1459, 0.0357, 0.42], ["P", "4e", 0.2432, 0.7214, 0.6987], ["P", "4e", 0.4056, 0.1179, 0.0796]], "relaxed_in": "OFR2", "starting_structure": "a measured one from the Crystallography Open Database", "before_relaxation": {"space_group": "P2_1/c", "cell": {"a": 5.802, "b": 4.807, "c": 7.525, "beta": 112.68}, "sites": [["Cu", "4e", 0.1435, 0.0395, 0.4158], ["P", "4e", 0.2493, 0.7212, 0.6989], ["P", "4e", 0.4066, 0.1147, 0.0805]]}}, "values": {"volume_Å3_per_atom": 15.85, "density_g_per_cm3": 4.38, "formation_energy_eV_per_atom": -0.143, "band_gap_eV": 0.87, "least_direct_gap_eV": 0.92, "magnetic_order": "none"}, "measured": ["Measured at an unlisted temperature: a = 5.802 Å, b = 4.807 Å, c = 7.525 Å and β = 112.68° (Acta Chemica Scandinavica 19, 229, 1965; COD 1541349). The relaxed volume is 1.8% smaller. In the measured cell, the relaxed fractional coordinates put every atom within 0.04 Å of its measured place."], "notes_on_the_results": {"notes": ["Relaxed CuP₂: space group P2_1/c, 12 atoms in the primitive cell, 15.85 Å³ per atom, 4.38 g/cm³", "Neighbours: Cu has 4 P at 2.24 to 2.45 Å and 1 Cu at 2.43 Å [CuP₄, with angles of 97 to 120°; 1 more P at 3.26 Å]. P1 has 2 P at 2.20 and 2.22 Å and 3 Cu (1 at 2.30, 1 at 2.37 and 1 at 2.45 Å). P2 has 3 P (1 at 2.20, 1 at 2.21 and 1 at 2.22 Å) and 1 Cu at 2.24 Å.", "Formation energy: −0.143 eV per atom, from fcc Cu (space group Fm-3m) and black P (space group Cmce; measured enthalpies usually start from red P or else from white P, which lies higher).", "Magnetism: no moments survive from a start with parallel spins.", "Band gap (OFR2): 0.87 eV, indirect, from a point near k = (0, 0.33, 0) to a point near k = (0.08, 0, 0.19). The least direct gap is 0.92 eV, at a point near k = (0.01, 0, 0.19). Here k is in the reciprocal axes of the conventional cell."]}, "run_times": {"this_calculation": ["VASP, OFR2 single point (12 atoms, 24 k-points, spin-polarised, light settings): 2.0 min on 4 vCPUs (AMD EPYC).", "VASP, OFR2 single point (12 atoms, 120 k-points): 66 s on 16 vCPUs (Intel Xeon).", "The learned potential PET-OMat, finite-difference Hessian to precondition DFT's relaxation, 2 runs (12 atoms): 9 to 10 s each on 4 vCPUs (Intel Xeon).", "VASP, OFR2 relaxation, 2 runs (12 atoms): 96 s (24 k-points, 4 steps) and 3.6 min (120 k-points, 3 steps) on 16 vCPUs.", "VASP, OFR2 single point with band energies (12 atoms, 120 k-points, bands at 311 k-points): 4.2 min on 16 vCPUs (AMD EPYC).", "Together these used 3.0 vCPU-hours."]}}